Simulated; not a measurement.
{"formula": "C14H11NO2", "space_group": "P-1", "property": "band gap", "method": {"name": "HSE06, without phonons or spin–orbit coupling, but for the values that name the coupling", "program": "dft", "known_error": ""}, "notes": ["HSE06's band edges were sought on its k-mesh, at points where the ground state's bands lie at or near their edges, and where its own levels pointed to a narrower gap. So a place that symmetry doesn't fix is usually taken from those bands, and is only rough.", "Coordinates of k are in the reciprocal axes of the conventional cell."], "structure": {"cell": {"a": 7.689, "b": 7.686, "c": 9.017, "alpha": 90.54, "beta": 101.63, "gamma": 96.14}, "sites": [["C", "2i", 0.0311, 0.3896, 0.3229], ["C", "2i", 0.022, 0.2047, 0.5375], ["C", "2i", 0.0661, 0.7224, 0.5945], ["C", "2i", 0.1446, 0.2399, 0.97], ["C", "2i", 0.215, 0.4246, 0.3696], ["C", "2i", 0.2056, 0.2384, 0.5831], ["C", "2i", 0.2189, 0.071, 0.0122], ["C", "2i", 0.259, 0.7698, 0.6476], ["C", "2i", 0.268, 0.027, 0.1643], ["C", "2i", 0.302, 0.3473, 0.4984], ["C", "2i", 0.3196, 0.8205, 0.9369], ["C", "2i", 0.3448, 0.7142, 0.8067], ["C", "2i", 0.3465, 0.8748, 0.201], ["C", "2i", 0.375, 0.7684, 0.0848], ["H", "2i", 0.0372, 0.55, 0.7774], ["H", "2i", 0.0556, 0.8814, 0.3996], ["H", "2i", 0.0663, 0.2306, 0.8548], ["H", "2i", 0.0619, 0.2757, 0.048], ["H", "2i", 0.2546, 0.3448, 0.9763], ["H", "2i", 0.2909, 0.5086, 0.3039], ["H", "2i", 0.2466, 0.1136, 0.2529], ["H", "2i", 0.2733, 0.1772, 0.6829], ["H", "2i", 0.3854, 0.8433, 0.3192], ["H", "2i", 0.446, 0.3698, 0.5319], ["H", "2i", 0.4386, 0.6492, 0.1053], ["O", "2i", 0.357, 0.8471, 0.5732], ["O", "2i", 0.4325, 0.5903, 0.8187], ["N", "2i", 0.2418, 0.9667, 0.9]], "relaxed_in": "r²SCAN+rVV10", "starting_structure": "a measured one from the Crystallography Open Database"}, "values": {"band_gap_eV": 3.56, "gap_type": "indirect", "valence_top_at": "zone-boundary point k = (0.5, 0, −0.5)", "conduction_bottom_at": "zone-boundary point k = (0.5, −0.5, 0)", "least_direct_gap_eV": 3.61, "least_direct_gap_at": "near k = (0.47, 0.33, −0.45)", "band_gap_with_spin_orbit_eV": 3.56}, "ground_state": {"method": "r²SCAN+rVV10", "program": "dft", "energy_above_hull_meV_per_atom": 227, "band_gap_eV": 2.29, "magnetic_order": "none"}, "notes_on_the_results": {"notes": ["Spin–orbit coupling doesn't change the gap in r²SCAN on this structure, and so is taken not to change HSE06's.", "The remaining notes are on the crystal's structure and ground state.", "Its volume ends 9% smaller than in the measured structure from which it began. The calculation leaves out thermal and zero-point expansion."]}, "run_times": {"this_property": ["HSE06 single point with band energies (56 atoms, 18 k-points, bands at 7 k-points): 42 s on 32 vCPUs (Intel Xeon).", "r²SCAN single point, 2 runs (56 atoms): 10 s (18 k-points) and 24 s (75 k-points) on 16 vCPUs (Intel Xeon).", "r²SCAN single point with band energies, 3 runs (56 atoms, 18 k-points): from 16 s (bands at 15 k-points) to 35 s (bands at 59 k-points) on 16 vCPUs (Intel Xeon), summing to 84 s.", "r²SCAN+SOC single point with band energies (56 atoms, 18 k-points, with a search for the band edges over many further k-points): 23 s on 16 vCPUs (Intel Xeon).", "Together these used 60 vCPU-minutes.", "Of these, the runs added for a study of the band edges with spin–orbit coupling (methods run: r²SCAN, r²SCAN+SOC) used 38 vCPU-minutes.", "A calculation may also rest on runs that weren't added for it."]}}